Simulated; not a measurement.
{"material": "YAl₀.₂₅In₀.₇₅O₃/Sr₀.₅Pb₀.₅TiO₃ on Sr₀.₅Pb₀.₅TiO₃(001)", "family": "junctions of perovskite oxides", "design": {"substrate": "Sr0.5Pb0.5TiO3", "face": "001", "first": "YAl0.25In0.75O3", "second": "Sr0.5Pb0.5TiO3"}, "junction": "YAl₀.₂₅In₀.₇₅O₃/Sr₀.₅Pb₀.₅TiO₃ on Sr₀.₅Pb₀.₅TiO₃(001)", "structure": "perovskite", "substrate": "Sr₀.₅Pb₀.₅TiO₃", "face": "(001)", "method": {"program": "dft", "version": "0.2.0 for most permittivities and relaxations of superlattices", "settings": "PAW at 520 eV. Each layer is relaxed in r²SCAN as a strained bulk crystal. Its band edges are those of a dielectric-dependent hybrid, which is PBE0 with its share of exact exchange set once to the inverse of the layer's electronic permittivity in r²SCAN. r²SCAN adds the shifts from a finer k-mesh and from spin–orbit coupling. The potentials at the atoms of an r²SCAN superlattice line up the two layers, whose middles are held while the interfaces relax, and the barriers are the mean of its two interfaces'."}, "check_against_measurements": {"summary": "The barrier for holes was compared with five measured junctions (Schafranek et al., 2011; Treske et al., 2015; Baniecki et al., 2017; Kim et al., 2019; Hoffmann et al., 2026), which are too few for a verdict. Two of the five are photoemission values that their authors think 0.3 and 0.4 eV too small, and two more junctions were left out since laboratories disagree. Its mean error was 0.58 eV in a value, more than the measured values' mean size of 0.34 eV, and 0.43 eV in a change between two junctions, which beats predicting no change (0.73 eV) only through one of the five. Two barriers calculated as 1.1 eV were measured as 0.16 and 0.30 eV, and one calculated as −0.54 eV as 0.15 eV. HSE06, which hadn't been chosen beforehand, did better on the same five, with 0.37 eV in a value and 0.16 eV in a change. The barrier for electrons did worse than predicting no change, with a mean error of 1.2 eV on six junctions, whose values were derived from valence offsets and gaps, or from tunnelling fits that their authors call underestimates (Kim et al., 2017 and 2019; Cho et al., 2021). Alloys and the gaps are unchecked.", "properties": {"barrier for holes": {"bar": "missed, with too few cases, an error in a change of 0.43 eV, against a bar of 0.35 and 0.73 for predicting no change, and an error in a value of 0.58 eV, against a bar of 0.17", "least_change_taken_as_resolved": "0.75 eV"}}, "failed": {"barrier for electrons": "an error in a change of 0.83 eV, against a bar of 0.13 and 0.27 for predicting no change"}}, "warnings": "An alloy is one small ordered cell, the interfaces are undoped, and the atoms don't vibrate. Whether a layer could be grown, or would relax its strain, separate or take another structure, is untested. Each bulk layer keeps a centre of inversion, so a ferroelectric is calculated unpolarised. The superlattice's free planes can polarise. In five junctions with a titanate, barring their moves in the plane changed the r²SCAN line-up by up to 0.05 eV. Relaxed in the DFT code's r²SCAN, eleven alloys' lattice constants lay from 0.1% below to 0.8% above the interpolated ones, so an alloy's strains can be out by that much. Two B cations in equal amounts are in rock-salt order, whose gap may be far from a random alloy's. The layers share an AO plane at one interface and a BO₂ plane at the other, and the barriers are the mean of the two. Those planes leave no charge even where the cations' valences differ, so any electron gas is left out.", "definitions": "The barrier for electrons is the second layer's conduction edge less the first's, and that for holes is the first's valence edge less the second's. Of the four methods, the last is the result, and the only one that the check against measurements speaks of. The substrate only sets the lattice in the plane. Strain is positive under tension, against a lattice that in an alloy is interpolated linearly between calculated ones.", "barriers_from_the_first_layer_into_the_second_eV": {"r²SCAN": {"electrons": -1.818, "holes": -0.155}, "HSE06": {"electrons": -1.587, "holes": -0.457}, "dielectric-dependent hybrid": {"electrons": -1.877, "holes": -0.86}, "that hybrid with spin–orbit coupling": {"electrons": -1.903, "holes": -0.868}}, "calculated_alignment": "straddling (type I)", "layers": [{"material": "YAl₀.₂₅In₀.₇₅O₃", "is_an_ordered_model_of_an_alloy": true, "strains_along_the_cell_vectors_in_the_plane_percent": [-0.41, -0.41], "principal_strains_in_the_plane_percent": [-0.41, -0.41], "strain_along_the_growth_percent": 1.73, "mean_bonds_A": {"In–O": 2.156, "Al–O": 1.959}, "mean_B_O_B_angles_degrees": {"in the plane": 140.4, "across the plane": 137.1}, "electronic_permittivity_r2scan": 4.12, "share_of_exact_exchange": 0.243, "orbitals_of_the_edges_r2scan": {"valence": {"O 2p": 0.926, "In 4d": 0.059, "Y 4d": 0.013}, "conduction": {"O 2s": 0.275, "O 2p": 0.136, "In 5s": 0.304, "Al 3s": 0.028, "Y 4s": 0.011, "Y 5s": 0.24, "Y 4d": 0.006}}, "gap_eV": {"r²SCAN": 3.789, "HSE06": 4.668, "dielectric-dependent hybrid": 5.332, "that hybrid with spin–orbit coupling": 5.331}, "structure_before_relaxing_A": {"symbols": ["O", "O", "O", "O", "O", "O", "O", "O", "O", "O", "O", "O", "In", "In", "In", "Al", "Y", "Y", "Y", "Y"], "cell": [[5.544, 0.0, 0.0], [0.0, 5.544, 0.0], [0.0, 0.0, 7.892581]], "positions": [[1.2474, 1.5246, -0.197313], [4.0194, 1.2474, 0.197313], [1.5246, 4.2966, -0.197313], [4.2966, 4.0194, 0.197313], [0.277203, 0.0, 1.973145], [2.494797, 2.772, 1.973145], [1.2474, 1.5246, 4.143603], [4.0194, 1.2474, 3.748978], [1.5246, 4.2966, 4.143603], [4.2966, 4.0194, 3.748978], [-0.277203, 0.0, 5.919436], [3.049203, 2.772, 5.919436], [0.0, 0.0, 0.0], [2.772, 2.772, 0.0], [0.0, 0.0, 3.946291], [2.772, 2.772, 3.946291], [2.772, 0.0, 1.973145], [0.0, 2.772, 1.973145], [2.772, 0.0, 5.919436], [0.0, 2.772, 5.919436]]}, "structure_after_relaxing_A": {"symbols": ["O", "O", "O", "O", "O", "O", "O", "O", "O", "O", "O", "O", "In", "In", "In", "Al", "Y", "Y", "Y", "Y"], "cell": [[5.544, 0.0, 0.0], [0.0, 5.544, 0.0], [0.032231, 0.087643, 8.00915]], "positions": [[1.101742, 1.78004, 7.348207], [3.838623, 1.080129, 0.641075], [1.737609, 4.551514, 7.368075], [4.474489, 3.851602, 0.660944], [0.742222, 0.349209, 2.01846], [2.07172, 3.088826, 2.147614], [1.222554, 1.795209, 4.472028], [3.777321, 1.213677, 3.53075], [1.79891, 4.417966, 4.4784], [4.353677, 3.836434, 3.537122], [4.834009, -0.261566, 5.990691], [3.504511, 2.542817, 5.861536], [-0.0, 0.0, 0.0], [2.772, 2.772, -0.0], [0.016116, 0.043821, 4.004575], [2.788116, 2.815821, 4.004575], [2.879702, -0.318727, 2.112543], [-0.103672, 2.48999, 2.100712], [2.696529, 0.40637, 5.896607], [0.135904, 3.141653, 5.908439]]}}, {"material": "Sr₀.₅Pb₀.₅TiO₃", "is_an_ordered_model_of_an_alloy": true, "strains_along_the_cell_vectors_in_the_plane_percent": [0.0, 0.0], "principal_strains_in_the_plane_percent": [0.0, 0.0], "strain_along_the_growth_percent": 0.0, "mean_bonds_A": {"Ti–O": 1.962}, "mean_B_O_B_angles_degrees": {"in the plane": 175.0, "across the plane": 173.2}, "electronic_permittivity_r2scan": 6.53, "share_of_exact_exchange": 0.153, "orbitals_of_the_edges_r2scan": {"valence": {"O 2p": 0.737, "Pb 6s": 0.262}, "conduction": {"Ti 3d": 0.999}}, "gap_eV": {"r²SCAN": 1.815, "HSE06": 2.624, "dielectric-dependent hybrid": 2.596, "that hybrid with spin–orbit coupling": 2.56}, "structure_before_relaxing_A": {"symbols": ["O", "O", "O", "O", "O", "O", "O", "O", "O", "O", "O", "O", "Ti", "Ti", "Ti", "Ti", "Sr", "Pb", "Sr", "Pb"], "cell": [[5.544, 0.0, 0.0], [0.0, 5.544, 0.0], [0.0, 0.0, 7.84]], "positions": [[1.2474, 1.5246, -0.19601], [4.0194, 1.2474, 0.19601], [1.5246, 4.2966, -0.19601], [4.2966, 4.0194, 0.19601], [0.277186, 0.0, 1.96], [2.494814, 2.772, 1.96], [1.2474, 1.5246, 4.11601], [4.0194, 1.2474, 3.72399], [1.5246, 4.2966, 4.11601], [4.2966, 4.0194, 3.72399], [-0.277186, 0.0, 5.88], [3.049186, 2.772, 5.88], [0.0, 0.0, 0.0], [2.772, 2.772, 0.0], [0.0, 0.0, 3.92], [2.772, 2.772, 3.92], [2.772, 0.0, 1.96], [0.0, 2.772, 1.96], [2.772, 0.0, 5.88], [0.0, 2.772, 5.88]]}, "structure_after_relaxing_A": {"symbols": ["O", "O", "O", "O", "O", "O", "O", "O", "O", "O", "O", "O", "Ti", "Ti", "Ti", "Ti", "Sr", "Pb", "Sr", "Pb"], "cell": [[5.544, 0.0, 0.0], [0.0, 5.544, 0.0], [0.0, 0.0, 7.840378]], "positions": [[1.400156, 1.372017, 7.755066], [4.14113, 1.369316, 0.080047], [1.40287, 4.174684, 7.760331], [4.143844, 4.171983, 0.085312], [0.116346, 0.003936, 1.960094], [2.656643, 2.768425, 1.960094], [1.400156, 1.372017, 4.005501], [4.14113, 1.369316, 3.840142], [1.40287, 4.174684, 4.000236], [4.143844, 4.171983, 3.834877], [5.427654, -0.003936, 5.880283], [2.887357, 2.775575, 5.880283], [-0.0, -0.0, -0.0], [2.772, 2.772, -0.0], [-0.0, -0.0, 3.920189], [2.772, 2.772, 3.920189], [2.771118, -7.6e-05, 1.960094], [-0.005456, 2.771498, 1.960094], [2.772882, 7.6e-05, 5.880283], [0.005456, 2.772502, 5.880283]]}}], "superlattice": {"thicknesses_A": {"Sr₀.₅Pb₀.₅TiO₃": 21.6, "YAl₀.₂₅In₀.₇₅O₃": 26.0}, "atoms_held": [1, 3, 6, 8, 11, 14, 17, 20, 23, 26, 29, 31, 34, 36, 39, 42, 45, 48, 51, 53, 56, 59, 63, 66, 70, 73, 76, 79, 82, 85, 89, 92, 95, 98, 102, 105, 108, 111, 115, 118], "structure_before_relaxing_A": {"symbols": ["O", "O", "O", "O", "O", "O", "O", "O", "O", "O", "O", "O", "O", "O", "O", "O", "O", "O", "O", "O", "O", "O", "O", "O", "O", "O", "O", "O", "O", "O", "O", "O", "O", "Ti", "Ti", "Ti", "Ti", "Ti", "Ti", "Ti", "Ti", "Ti", "Ti", "Ti", "Sr", "Sr", "Sr", "Pb", "Pb", "Pb", "Sr", "Sr", "Pb", "Pb", "Pb", "O", "O", "O", "O", "O", "O", "O", "O", "O", "O", "O", "O", "O", "O", "O", "O", "O", "O", "O", "O", "O", "O", "O", "O", "O", "O", "O", "O", "O", "O", "O", "O", "O", "O", "O", "O", "O", "O", "O", "In", "In", "In", "In", "In", "In", "In", "In", "In", "In", "Al", "Al", "Al", "Y", "Y", "Y", "Y", "Y", "Y", "Y", "Y", "Y", "Y", "Y", "Y", "Y"], "cell": [[5.544, 0.0, 0.0], [0.0, 5.544, 0.0], [0.104751, 0.28484, 47.590777]], "positions": [[1.504907, 1.656857, 47.505465], [1.400156, 1.372017, 7.755066], [1.400156, 1.372017, 15.595444], [4.14113, 1.369316, 7.920425], [4.14113, 1.369316, 15.760803], [1.507621, 4.459524, 47.51073], [1.40287, 4.174684, 7.760331], [1.40287, 4.174684, 15.600709], [4.143844, 4.171983, 7.92569], [4.143844, 4.171983, 15.766068], [0.116346, 5.547936, 1.960094], [0.116346, 5.547936, 9.800472], [0.116346, 5.547936, 17.64085], [2.656643, 2.768425, 1.960094], [2.656643, 2.768425, 9.800472], [2.656643, 2.768425, 17.64085], [1.400156, 1.372017, 4.005501], [1.400156, 1.372017, 11.845879], [1.400156, 1.372017, 19.686257], [4.14113, 1.369316, 3.840142], [4.14113, 1.369316, 11.68052], [4.14113, 1.369316, 19.520898], [1.40287, 4.174684, 4.000236], [1.40287, 4.174684, 11.840614], [1.40287, 4.174684, 19.680992], [4.143844, 4.171983, 3.834877], [4.143844, 4.171983, 11.675255], [4.143844, 4.171983, 19.515633], [5.427654, 5.540064, 5.880283], [5.427654, 5.540064, 13.720661], [2.887357, 2.775575, 5.880283], [2.887357, 2.775575, 13.720661], [2.887357, 2.775575, 21.561039], [-0.0, -0.0, 0.0], [5.544, 5.544, 7.840378], [5.544, 5.544, 15.680756], [2.772, 2.772, 7.840378], [2.772, 2.772, 15.680756], [5.544, 5.544, 3.920189], [5.544, 5.544, 11.760567], [5.544, 5.544, 19.600945], [2.772, 2.772, 3.920189], [2.772, 2.772, 11.760567], [2.772, 2.772, 19.600945], [2.771118, 5.543924, 1.960094], [2.771118, 5.543924, 9.800472], [2.771118, 5.543924, 17.64085], [5.538544, 2.771498, 1.960094], [5.538544, 2.771498, 9.800472], [5.538544, 2.771498, 17.64085], [2.772882, 5.544076, 5.880283], [2.772882, 5.544076, 13.720661], [5.549456, 2.772502, 5.880283], [5.549456, 2.772502, 13.720661], [5.549456, 2.772502, 21.561039], [1.077569, 1.714308, 22.902384], [1.1098, 1.801951, 30.911534], [1.142031, 1.889594, 38.920684], [3.846681, 1.10204, 24.204402], [3.878912, 1.189683, 32.213552], [3.911143, 1.277326, 40.222702], [3.838623, 1.080129, 0.641075], [1.713436, 4.485782, 22.922252], [1.745667, 4.573425, 30.931402], [1.777898, 4.661068, 38.940552], [4.482547, 3.873513, 24.224271], [4.514778, 3.961156, 32.233421], [4.547009, 4.048799, 40.242571], [4.474489, 3.851602, 0.660944], [0.75028, 0.37112, 25.581787], [0.782511, 0.458763, 33.590937], [0.814742, 0.546406, 41.600087], [2.079778, 3.110737, 25.710941], [2.112009, 3.19838, 33.720091], [2.14424, 3.286023, 41.729241], [1.230612, 1.81712, 28.035355], [1.262843, 1.904763, 36.044505], [1.295074, 1.992406, 44.053655], [3.785379, 1.235588, 27.094077], [3.81761, 1.323231, 35.103227], [3.849841, 1.410874, 43.112377], [1.806968, 4.439877, 28.041727], [1.839199, 4.52752, 36.050877], [1.87143, 4.615163, 44.060027], [4.361735, 3.858345, 27.100449], [4.393966, 3.945988, 35.109599], [4.426197, 4.033631, 43.118749], [4.809836, 5.216702, 21.544868], [4.842067, 5.304345, 29.554018], [4.874298, 5.391988, 37.563168], [4.906529, 5.479631, 45.572318], [3.512569, 2.564728, 29.424863], [3.5448, 2.652371, 37.434013], [3.577031, 2.740014, 45.443163], [5.552058, 5.565911, 23.563327], [5.584289, 5.653554, 31.572477], [5.61652, 5.741197, 39.581627], [2.780058, 2.793911, 23.563327], [2.812289, 2.881554, 31.572477], [2.84452, 2.969197, 39.581627], [2.772, 2.772, -0.0], [5.568174, 5.609732, 27.567902], [5.600405, 5.697375, 35.577052], [5.632636, 5.785018, 43.586202], [2.796174, 2.837732, 27.567902], [2.828405, 2.925375, 35.577052], [2.860636, 3.013018, 43.586202], [2.88776, 5.247184, 25.67587], [2.919991, 5.334827, 33.68502], [2.952222, 5.42247, 41.69417], [5.448386, 2.511901, 25.664039], [5.480617, 2.599544, 33.673189], [5.512848, 2.687187, 41.682339], [2.672356, 0.340638, 21.450784], [2.704587, 0.428281, 29.459934], [2.736818, 0.515924, 37.469084], [2.769049, 0.603567, 45.478234], [0.143962, 3.163564, 29.471766], [0.176193, 3.251207, 37.480916], [0.208424, 3.33885, 45.490066]]}, "structure_after_relaxing_A": {"symbols": ["O", "O", "O", "O", "O", "O", "O", "O", "O", "O", "O", "O", "O", "O", "O", "O", "O", "O", "O", "O", "O", "O", "O", "O", "O", "O", "O", "O", "O", "O", "O", "O", "O", "Ti", "Ti", "Ti", "Ti", "Ti", "Ti", "Ti", "Ti", "Ti", "Ti", "Ti", "Sr", "Sr", "Sr", "Pb", "Pb", "Pb", "Sr", "Sr", "Pb", "Pb", "Pb", "O", "O", "O", "O", "O", "O", "O", "O", "O", "O", "O", "O", "O", "O", "O", "O", "O", "O", "O", "O", "O", "O", "O", "O", "O", "O", "O", "O", "O", "O", "O", "O", "O", "O", "O", "O", "O", "O", "O", "In", "In", "In", "In", "In", "In", "In", "In", "In", "In", "Al", "Al", "Al", "Y", "Y", "Y", "Y", "Y", "Y", "Y", "Y", "Y", "Y", "Y", "Y", "Y"], "cell": [[5.544, 0.0, 0.0], [0.0, 5.544, 0.0], [0.104751, 0.28484, 47.590777]], "positions": [[1.142797, 1.820266, 47.005278], [1.400156, 1.372017, 7.755066], [1.429936, 1.311898, 15.570541], [4.14113, 1.369316, 7.920425], [4.154105, 1.364474, 15.781278], [1.680193, 4.754019, 47.010997], [1.40287, 4.174684, 7.760331], [1.359098, 4.113906, 15.547168], [4.143844, 4.171983, 7.92569], [4.110334, 4.170762, 15.780588], [0.205479, 5.488394, 1.884183], [0.116346, 5.547936, 9.800472], [0.200389, 5.474674, 17.630794], [2.566379, 2.785045, 1.991126], [2.656643, 2.768425, 9.800472], [2.547018, 2.808573, 17.633562], [1.420685, 1.30028, 4.032182], [1.400156, 1.372017, 11.845879], [1.25768, 1.481294, 19.836613], [4.137171, 1.304587, 3.823636], [4.14113, 1.369316, 11.68052], [3.986482, 1.232466, 19.324421], [1.397324, 4.129964, 4.045732], [1.40287, 4.174684, 11.840614], [1.62944, 4.388953, 19.903264], [4.158159, 4.120616, 3.800746], [4.143844, 4.171983, 11.675255], [4.288207, 4.046418, 19.348285], [5.409472, 5.484248, 5.874074], [5.427654, 5.540064, 13.720661], [2.908946, 2.765142, 5.886475], [2.887357, 2.775575, 13.720661], [3.194634, 2.57592, 21.421677], [-0.10006, 0.017014, -0.098892], [5.544, 5.544, 7.840378], [5.540564, 5.619308, 15.682118], [2.772, 2.772, 7.840378], [2.750633, 2.830105, 15.682453], [5.548915, 5.618934, 3.916192], [5.544, 5.544, 11.760567], [5.425015, 5.691483, 19.611149], [2.75665, 2.820095, 3.904432], [2.772, 2.772, 11.760567], [2.819663, 2.933666, 19.613474], [2.745716, 5.534471, 2.038713], [2.771118, 5.543924, 9.800472], [2.724608, 5.585895, 17.571923], [5.538533, 2.859904, 2.002475], [5.538544, 2.771498, 9.800472], [5.532626, 2.901139, 17.561484], [2.774507, 5.571078, 5.896734], [2.772882, 5.544076, 13.720661], [5.533127, 2.862634, 5.892783], [5.549456, 2.772502, 13.720661], [5.642961, 2.942974, 21.543852], [1.283881, 1.584344, 22.969004], [1.1098, 1.801951, 30.911534], [1.150627, 1.887829, 38.91149], [4.012554, 1.151028, 24.262443], [3.878912, 1.189683, 32.213552], [3.922382, 1.296104, 40.231227], [3.831096, 0.917442, 0.062067], [1.950742, 4.582451, 23.112322], [1.745667, 4.573425, 30.931402], [1.771349, 4.658249, 38.935965], [4.566728, 3.874653, 24.258137], [4.514778, 3.961156, 32.233421], [4.534834, 4.068892, 40.259638], [4.630499, 3.797177, 0.066187], [0.805835, 0.36336, 25.631642], [0.782511, 0.458763, 33.590937], [0.835752, 0.568238, 41.589203], [2.123846, 3.105667, 25.751331], [2.112009, 3.19838, 33.720091], [2.133516, 3.300241, 41.745022], [1.233153, 1.823609, 28.04445], [1.262843, 1.904763, 36.044505], [1.282502, 2.002253, 44.089064], [3.800771, 1.229079, 27.117274], [3.81761, 1.323231, 35.103227], [3.858484, 1.421693, 43.112422], [1.81718, 4.431374, 28.069987], [1.839199, 4.52752, 36.050877], [1.87367, 4.627644, 44.089236], [4.378569, 3.857522, 27.125007], [4.393966, 3.945988, 35.109599], [4.42683, 4.057253, 43.133372], [4.947438, 5.576519, 21.476096], [4.843345, 5.302466, 29.566226], [4.874298, 5.391988, 37.563168], [5.008136, 5.560036, 45.565262], [3.518389, 2.564089, 29.436495], [3.5448, 2.652371, 37.434013], [3.506461, 2.786551, 45.376076], [5.648373, 5.521297, 23.60031], [5.584289, 5.653554, 31.572477], [5.620107, 5.74884, 39.582542], [2.828687, 2.780092, 23.681667], [2.812289, 2.881554, 31.572477], [2.840335, 2.975383, 39.587151], [2.788277, 2.801681, -0.14692], [5.58816, 5.599024, 27.592172], [5.600405, 5.697375, 35.577052], [5.668244, 5.794152, 43.566269], [2.814339, 2.843334, 27.595281], [2.828405, 2.925375, 35.577052], [2.826917, 3.021429, 43.583771], [2.933627, 5.257786, 25.658737], [2.919991, 5.334827, 33.68502], [2.971228, 5.433697, 41.704076], [5.485419, 2.490439, 25.73122], [5.480617, 2.599544, 33.673189], [5.493986, 2.698958, 41.699554], [2.666495, 0.331924, 21.459446], [2.713072, 0.427475, 29.467811], [2.736818, 0.515924, 37.469084], [2.795576, 0.597897, 45.520677], [0.150195, 3.165337, 29.485538], [0.176193, 3.251207, 37.480916], [0.156572, 3.351244, 45.546669]]}}, "run_times": ["r²SCAN relaxation of a strained layer in the DFT code, 4 runs (20 atoms): 74 to 239 s each on 16 vCPUs (Intel Xeon).", "r²SCAN bands and permittivity of a strained layer in the DFT code, 2 runs (20 atoms): 121 to 122 s each on 16 vCPUs (Intel Xeon).", "r²SCAN, HSE06, dielectric-dependent hybrid and spin–orbit levels of a strained layer in the DFT code, 2 runs (20 atoms): 123 to 206 s each on 16 vCPUs (AMD EPYC, Intel Xeon).", "r²SCAN relaxation of the superlattice (120 atoms): 658 s on 16 vCPUs (Intel Xeon)."]}